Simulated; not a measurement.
{"material": "amorphous Al₀.₉La₀.₁O₁.₅ on monolayer MoS₂", "family": "amorphous insulators on monolayer channels", "design": {"channel": "MoS2", "host": "Al", "guest": "La", "share": 0.1, "nitrogen": 0}, "what": "one cell of amorphous Al₀.₉La₀.₁O₁.₅", "formula": "Al43La5O72", "method": "Quenched from the melt with the learned potential PET-MAD, which also gave the vibrations, and relaxed with its cell in r²SCAN (our DFT code). The gap with vibrations is from one snapshot, so its difference from the gap at rest is noisy. A gap is at Γ. It passes over one filled level for every 20 anions, and up to as many empty ones that are spread over fewer than ten atoms. Our DFT code is version 0.2.0, and VASP is version 6.6.1, in our patched build r10. PET-MAD gives forces in two ways, as the gradient of its energy and by a quicker direct prediction, which needn't agree with it. This cell was quenched with the gradient, and the glasses in the method's own check against measurements with the direct forces. The optical permittivity is from r²SCAN in VASP.", "check_against_measurements": {"summary": "This method failed its check, against 20 barriers for holes by photoemission on MoS₂ and WS₂ of one or more layers. A change of insulator was 1.31 eV off (root mean square), where 0.5 was allowed and predicting no change gives 1.28. The values were 1.0 eV off, and the worst, one each of TiO₂ and ZnO, 2.5 eV. Three changes of channel on silica were 0.95 eV off, against 0.57. Six conduction edges by internal photoemission were from 0.4 eV too low to 1.4 eV too high. These figures are from before hydrogen was tethered to the anions in the melt. The channel's gap, which the barrier for electrons subtracts, is unchecked, as are the density, the permittivity and the bonds.", "properties": {}}, "caveats": ["By our own rule, a cell is partly crystallised if its cations' strongest Bragg peak is over half a perfect crystal's. Glassy ones have 0.15 to 0.4 of it, and some lie between.", "The hybrid's gaps of these glasses can miss those of real films by about 2 eV either way. Silica's is 9.9 eV against a measured 8.9 (Afanas'ev and Stesmans, 2000)."], "quench_ps": 14.4, "partly_crystallised": false, "density_g_cm3": 3.482, "optical_permittivity_zz": 2.898, "gap_ev": {"r2scan": 4.402, "hse06": 5.488, "dielectric_dependent_pbe0": 7.155, "dielectric_dependent_pbe0_with_vibrations": 7.053}, "cations": {"Al": {"anions_around": 4.465, "median_bond_angstrom": 1.804}, "La": {"anions_around": 7.8, "median_bond_angstrom": 2.581}}, "largest_force_left_ev_angstrom": 0.018, "structure_from_learned_potential": {"lattice_angstrom": [[11.311, 0.0, 0.0], [0.0, 11.311, 0.0], [0.0, 0.0, 11.311]], "sites_fractional": [["O", 0.2705, 0.1111, 0.8028], ["Al", 0.9762, 0.7591, 0.2941], ["O", 0.3385, 0.1889, 0.3862], ["O", 0.6162, 0.1082, 0.0081], ["Al", 0.6893, 0.0064, 0.1024], ["O", 0.9509, 0.3812, 0.826], ["Al", 0.6149, 0.0705, 0.8535], ["La", 0.3114, 0.4637, 0.6438], ["O", 0.269, 0.3301, 0.2134], ["Al", 0.9416, 0.2817, 0.4335], ["O", 0.5908, 0.3764, 0.3278], ["O", 0.4523, 0.9911, 0.4367], ["O", 0.6904, 0.997, 0.3856], ["La", 0.9626, 0.1769, 0.1588], ["O", 0.7112, 0.9578, 0.8226], ["O", 0.1765, 0.0999, 0.5653], ["O", 0.3043, 0.8661, 0.7299], ["O", 0.0285, 0.1589, 0.7547], ["Al", 0.3157, 0.0711, 0.4848], ["Al", 0.5126, 0.7081, 0.8494], ["O", 0.5471, 0.1597, 0.2515], ["O", 0.5934, 0.9429, 0.6159], ["O", 0.6046, 0.1888, 0.4703], ["O", 0.6839, 0.7199, 0.1741], ["O", 0.1824, 0.4926, 0.4493], ["Al", 0.7529, 0.4241, 0.3812], ["Al", 0.7007, 0.7095, 0.3463], ["O", 0.925, 0.6599, 0.1868], ["Al", 0.0018, 0.3026, 0.7003], ["Al", 0.5513, 0.9444, 0.3212], ["O", 0.5425, 0.791, 0.3466], ["Al", 0.063, 0.7166, 0.9416], ["O", 0.7113, 0.5413, 0.7342], ["Al", 0.6946, 0.1497, 0.329], ["Al", 0.0833, 0.9914, 0.4996], ["O", 0.0651, 0.7553, 0.7903], ["O", 0.2241, 0.7131, 0.9823], ["Al", 0.7228, 0.5495, 0.8898], ["O", 0.2774, 0.9487, 0.9869], ["Al", 0.0557, 0.5051, 0.3575], ["O", 0.3602, 0.1824, 0.0339], ["O", 0.6763, 0.4646, 0.5175], ["O", 0.4077, 0.1234, 0.6095], ["Al", 0.5455, 0.0693, 0.5505], ["O", 0.5887, 0.7418, 0.7176], ["Al", 0.8485, 0.3279, 0.9479], ["O", 0.4673, 0.0375, 0.8371], ["Al", 0.3843, 0.3335, 0.971], ["O", 0.4912, 0.5821, 0.5694], ["Al", 0.1743, 0.1674, 0.7011], ["Al", 0.5101, 0.1881, 0.0989], ["O", 0.3997, 0.6108, 0.8177], ["O", 0.6118, 0.6449, 0.9511], ["O", 0.4488, 0.7005, 0.125], ["O", 0.8311, 0.8979, 0.5996], ["Al", 0.8197, 0.7231, 0.0878], ["Al", 0.2161, 0.2181, 0.2976], ["O", 0.1889, 0.5115, 0.8158], ["O", 0.3162, 0.8504, 0.2021], ["O", 0.5952, 0.1833, 0.7449], ["O", 0.0816, 0.0948, 0.0023], ["O", 0.1995, 0.0848, 0.202], ["Al", 0.8258, 0.9325, 0.4473], ["Al", 0.1973, 0.6479, 0.457], ["O", 0.7301, 0.5569, 0.307], ["O", 0.6831, 0.7128, 0.5052], ["O", 0.153, 0.3202, 0.6719], ["Al", 0.8285, 0.8722, 0.8977], ["La", 0.7066, 0.3387, 0.6796], ["O", 0.0661, 0.2393, 0.3477], ["Al", 0.2855, 0.5824, 0.914], ["Al", 0.5775, 0.7884, 0.0749], ["Al", 0.9455, 0.5233, 0.1058], ["O", 0.8204, 0.772, 0.7758], ["O", 0.0705, 0.8767, 0.6069], ["O", 0.9027, 0.2876, 0.586], ["O", 0.0384, 0.5652, 0.9816], ["O", 0.8126, 0.5795, 0.0157], ["O", 0.1243, 0.3384, 0.0024], ["O", 0.4355, 0.3693, 0.4953], ["Al", 0.1769, 0.7897, 0.6893], ["Al", 0.5224, 0.4868, 0.4407], ["O", 0.5163, 0.337, 0.0564], ["Al", 0.4135, 0.7167, 0.2799], ["Al", 0.9456, 0.8503, 0.7069], ["O", 0.2317, 0.6745, 0.6053], ["O", 0.9232, 0.437, 0.4012], ["O", 0.8671, 0.1746, 0.9487], ["Al", 0.7028, 0.8596, 0.6918], ["O", 0.566, 0.9322, 0.1642], ["O", 0.8362, 0.8062, 0.3516], ["O", 0.0767, 0.4846, 0.202], ["O", 0.4696, 0.8239, 0.9495], ["O", 0.4722, 0.5717, 0.3171], ["O", 0.214, 0.9638, 0.413], ["O", 0.8926, 0.3721, 0.0904], ["O", 0.0563, 0.6648, 0.3886], ["Al", 0.6444, 0.6105, 0.6123], ["Al", 0.4261, 0.1717, 0.7601], ["Al", 0.1982, 0.9316, 0.2616], ["Al", 0.1926, 0.4163, 0.1187], ["O", 0.7195, 0.3904, 0.8962], ["O", 0.9487, 0.0285, 0.4351], ["O", 0.9338, 0.7893, 0.9937], ["O", 0.7767, 0.0927, 0.1945], ["O", 0.7367, 0.872, 0.0302], ["O", 0.8029, 0.2629, 0.3575], ["O", 0.3124, 0.7249, 0.3962], ["Al", 0.9829, 0.0926, 0.8842], ["Al", 0.2312, 0.0885, 0.0439], ["O", 0.0593, 0.8746, 0.2425], ["O", 0.3962, 0.317, 0.8159], ["Al", 0.4855, 0.2633, 0.3871], ["Al", 0.3363, 0.8106, 0.0501], ["Al", 0.0803, 0.4409, 0.8962], ["Al", 0.3327, 0.9678, 0.8415], ["La", 0.5824, 0.5128, 0.1548], ["La", 0.4468, 0.7893, 0.556], ["O", 0.944, 0.9562, 0.8295], ["O", 0.3145, 0.4708, 0.0225]]}, "structure_after_r2scan": {"lattice_angstrom": [[11.024, 0.106, -0.126], [0.106, 11.6, -0.374], [-0.126, -0.374, 11.228]], "sites_fractional": [["O", 0.273, 0.0996, 0.8069], ["Al", 0.9779, 0.7567, 0.2942], ["O", 0.3372, 0.198, 0.3921], ["O", 0.621, 0.1037, 0.0178], ["Al", 0.6885, 0.9973, 0.1042], ["O", 0.9459, 0.3711, 0.8381], ["Al", 0.6326, 0.0741, 0.8586], ["La", 0.3111, 0.4771, 0.6437], ["O", 0.2623, 0.3258, 0.2112], ["Al", 0.9364, 0.293, 0.4359], ["O", 0.5814, 0.3806, 0.3236], ["O", 0.4531, 0.9991, 0.4301], ["O", 0.6895, 0.9997, 0.3909], ["La", 0.9494, 0.1846, 0.1626], ["O", 0.7165, 0.9511, 0.8258], ["O", 0.1762, 0.1198, 0.5716], ["O", 0.3207, 0.8596, 0.7381], ["O", 0.0168, 0.1468, 0.7492], ["Al", 0.3165, 0.0835, 0.4861], ["Al", 0.5125, 0.7158, 0.8423], ["O", 0.5483, 0.1656, 0.2542], ["O", 0.5964, 0.9431, 0.6099], ["O", 0.6094, 0.1929, 0.4764], ["O", 0.6864, 0.7182, 0.1721], ["O", 0.1853, 0.4966, 0.4487], ["Al", 0.7473, 0.4296, 0.373], ["Al", 0.7021, 0.7074, 0.3433], ["O", 0.9291, 0.6568, 0.1815], ["Al", 0.9816, 0.288, 0.7079], ["Al", 0.5509, 0.9377, 0.3207], ["O", 0.5417, 0.79, 0.344], ["Al", 0.066, 0.6939, 0.928], ["O", 0.6974, 0.5412, 0.7321], ["Al", 0.6969, 0.1456, 0.3323], ["Al", 0.0869, 0.9999, 0.5137], ["O", 0.0699, 0.7488, 0.7826], ["O", 0.224, 0.7124, 0.9826], ["Al", 0.7157, 0.5457, 0.8864], ["O", 0.2702, 0.9485, 0.9888], ["Al", 0.052, 0.5061, 0.357], ["O", 0.3562, 0.1708, 0.0381], ["O", 0.6763, 0.4766, 0.5101], ["O", 0.4152, 0.1255, 0.611], ["Al", 0.5552, 0.0688, 0.547], ["O", 0.5874, 0.749, 0.7138], ["Al", 0.8353, 0.3269, 0.943], ["O", 0.48, 0.0383, 0.8404], ["Al", 0.3582, 0.3204, 0.974], ["O", 0.4849, 0.592, 0.5629], ["Al", 0.1728, 0.1707, 0.7197], ["Al", 0.5079, 0.1873, 0.101], ["O", 0.4116, 0.6038, 0.8227], ["O", 0.6193, 0.6616, 0.9466], ["O", 0.4452, 0.7022, 0.1173], ["O", 0.8377, 0.903, 0.6011], ["Al", 0.8201, 0.7146, 0.0813], ["Al", 0.2134, 0.222, 0.2977], ["O", 0.1992, 0.5222, 0.817], ["O", 0.3184, 0.8575, 0.2048], ["O", 0.6077, 0.1761, 0.7479], ["O", 0.0738, 0.1133, 0.0025], ["O", 0.1918, 0.0835, 0.2071], ["Al", 0.8292, 0.9342, 0.4502], ["Al", 0.1994, 0.6498, 0.4537], ["O", 0.7237, 0.5551, 0.2983], ["O", 0.6846, 0.7146, 0.5059], ["O", 0.1382, 0.3238, 0.7177], ["Al", 0.833, 0.86, 0.8966], ["La", 0.6665, 0.3428, 0.6648], ["O", 0.0622, 0.2458, 0.3503], ["Al", 0.3004, 0.5828, 0.926], ["Al", 0.5792, 0.7827, 0.0721], ["Al", 0.9488, 0.5194, 0.0963], ["O", 0.8259, 0.7702, 0.7605], ["O", 0.084, 0.8875, 0.6173], ["O", 0.8895, 0.293, 0.5847], ["O", 0.0494, 0.546, 0.9758], ["O", 0.8139, 0.569, 0.01], ["O", 0.1819, 0.3392, 0.9788], ["O", 0.449, 0.3753, 0.5055], ["Al", 0.1864, 0.7921, 0.6949], ["Al", 0.5158, 0.4933, 0.4331], ["O", 0.5041, 0.3285, 0.0569], ["Al", 0.4068, 0.7206, 0.2735], ["Al", 0.9527, 0.8502, 0.7062], ["O", 0.2398, 0.6784, 0.6028], ["O", 0.9195, 0.4409, 0.4013], ["O", 0.8463, 0.1744, 0.9364], ["Al", 0.7067, 0.8585, 0.6848], ["O", 0.5658, 0.9278, 0.1648], ["O", 0.8358, 0.805, 0.3546], ["O", 0.0774, 0.4823, 0.2002], ["O", 0.4638, 0.8287, 0.949], ["O", 0.4587, 0.5746, 0.3105], ["O", 0.2154, 0.9727, 0.42], ["O", 0.8947, 0.3694, 0.0863], ["O", 0.0518, 0.6622, 0.3905], ["Al", 0.6455, 0.6157, 0.6083], ["Al", 0.4312, 0.1631, 0.7659], ["Al", 0.1946, 0.9355, 0.2668], ["Al", 0.2032, 0.4247, 0.1196], ["O", 0.7033, 0.3927, 0.8906], ["O", 0.9498, 0.0289, 0.4438], ["O", 0.9336, 0.7663, 0.9825], ["O", 0.7814, 0.0803, 0.202], ["O", 0.7417, 0.865, 0.0312], ["O", 0.7988, 0.2672, 0.3498], ["O", 0.302, 0.7322, 0.388], ["Al", 0.9713, 0.0913, 0.8816], ["Al", 0.2247, 0.0866, 0.049], ["O", 0.0597, 0.8671, 0.2464], ["O", 0.3923, 0.3057, 0.8189], ["Al", 0.4884, 0.2662, 0.3878], ["Al", 0.3314, 0.8157, 0.0499], ["Al", 0.1016, 0.4225, 0.8728], ["Al", 0.3478, 0.9647, 0.8535], ["La", 0.5651, 0.5082, 0.1441], ["La", 0.4465, 0.7977, 0.5515], ["O", 0.9515, 0.9473, 0.8428], ["O", 0.33, 0.486, 0.0414]]}, "run_times": ["r²SCAN and HSE06 on the channel in our DFT code, 2 runs (3 to 12 atoms): 8 to 30 s each on 16 vCPUs (AMD EPYC, Intel Xeon).", "melt and quench of the film with PET-MAD, 16 runs (142 atoms): 2,081 to 4,354 s each on 4 vCPUs (AMD EPYC).", "relaxation of the sheet on the film with PET-MAD and D3, 16 runs (178 atoms): 449 to 817 s each on 4 vCPUs (AMD EPYC).", "r²SCAN+rVV10 relaxation of the stack in our DFT code, 16 runs (178 atoms): 58 to 168 s each on 16 vCPUs (AMD EPYC, Intel Xeon).", "melt, quench and vibrations of the glass with PET-MAD, on its energy's gradient, 6 runs (120 atoms): 4,517 to 4,738 s each on 4 vCPUs (AMD EPYC).", "r²SCAN relaxation of the glass in our DFT code, 6 runs (120 atoms): 116 to 325 s each on 16 vCPUs (AMD EPYC, Intel Xeon).", "levels of the glass in our DFT code, once with HSE06 and twice with dielectric-dependent PBE0, 6 runs (120 atoms): 191 to 395 s each on 16 vCPUs (AMD EPYC, Intel Xeon)."]}